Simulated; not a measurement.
{"formula": "Na3RuH7", "space_group": "P4_2/mnm", "property": "electric field gradients and quadrupole couplings", "method": {"name": "r²SCAN", "program": "dft", "known_error": "In our tests on 74 crystals, 83 quadrupole couplings of various elements lay typically 10% from the measured ones, and within 25% four times in five, though small ones can be far off."}, "notes": ["The gradients are for atoms at rest. Vzz is the tensor's principal value of largest size. A coupling is the size of eQVzz/h, for the isotope's tabulated quadrupole moment Q (Stone, IAEA, INDC(NDS)-0833, 2021). A site's number counts its element's sites in the structure's order.", "Our tests had no ²H.", "The remaining notes are on the crystal's structure and ground state.", "The gap in r²SCAN is typically 20 to 30% too narrow, by our tests."], "structure": {"cell": {"a": 9.477, "c": 5.244}, "sites": [["Na", "4f", 0.1158, 0.1158, 0], ["Na", "8i", 0.2003, 0.4663, 0], ["Ru", "4g", 0.2018, 0.7982, 0], ["H", "4g", 0.3248, 0.6752, 0], ["H", "8i", 0.0688, 0.6747, 0], ["H", "8j", 0.2577, 0.2577, 0.207], ["H", "8j", 0.3955, 0.3955, 0.3027]], "relaxed_in": "r²SCAN", "starting_structure": "a measured one, of the deuterated compound, from the Crystallography Open Database"}, "values": {"sites": {"Na1": {"Vzz_1e21_V_per_m2": 0.89, "asymmetry": 0.42, "Vzz_axis": "along c", "isotope": "23Na", "quadrupole_coupling_size_MHz": 2.24, "highest_NQR_line_MHz": 1.15}, "Na2": {"Vzz_1e21_V_per_m2": 1.49, "asymmetry": 0.64, "Vzz_axis": "at right angles to c", "isotope": "23Na", "quadrupole_coupling_size_MHz": 3.74, "highest_NQR_line_MHz": 1.99}, "Ru": {"Vzz_1e21_V_per_m2": -8.26, "asymmetry": 0.34, "isotope": "101Ru", "quadrupole_coupling_size_MHz": 91.9, "highest_NQR_line_MHz": 27.0}, "H1": {"Vzz_1e21_V_per_m2": 1.16, "asymmetry": 0.1, "isotope": "2H", "quadrupole_coupling_size_MHz": 0.08, "highest_NQR_line_MHz": 0.062}, "H2": {"Vzz_1e21_V_per_m2": 0.92, "asymmetry": 0.1, "isotope": "2H", "quadrupole_coupling_size_MHz": 0.064, "highest_NQR_line_MHz": 0.049}, "H3": {"Vzz_1e21_V_per_m2": 1.32, "asymmetry": 0.08, "isotope": "2H", "quadrupole_coupling_size_MHz": 0.092, "highest_NQR_line_MHz": 0.071}, "H4": {"Vzz_1e21_V_per_m2": 1.06, "asymmetry": 0.11, "isotope": "2H", "quadrupole_coupling_size_MHz": 0.073, "highest_NQR_line_MHz": 0.057}}}, "ground_state": {"method": "r²SCAN", "program": "dft", "energy_above_hull_meV_per_atom": 0, "magnetic_order": "none"}, "run_times": {"this_property": ["r²SCAN single point with electric field gradients (44 atoms, 80 k-points): 6 s on 16 vCPUs (AMD EPYC)."]}}